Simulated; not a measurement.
{"formula": "BaSr3Ge2", "space_group": "Pmc2_1", "property": "effective masses", "method": {"name": "r²SCAN without spin–orbit coupling or phonons, as the bare bands' conductivity masses, averaged over each edge's carriers at 300 K", "program": "The DFT code and BoltzTraP2 26.3.1", "known_error": "In our tests against HSE06 with spin–orbit coupling, r²SCAN's mean masses were 8% off for the electrons of 12 semiconductors and 13% off for the holes of nine, which were mostly too light."}, "notes": ["A carrier's mass is the harmonic mean over directions.", "The distance to the next band is the least at one k-point, among the states within 0.1 eV of the edge."], "caution": "The crystal's structure or ground state is in some doubt; see the notes after the results.", "values": {"electron_mass_mₑ": 0.23, "electron_masses_by_direction_mₑ": {"along a": 0.11, "along c": 0.4, "along b": 0.57}, "electron_density_of_states_mass_mₑ": 0.27, "effective_density_of_conduction_states_at_300_K_per_cm3": 3.4e+18, "conduction_bottom_at": "Γ", "distance_to_the_next_conduction_band_eV": 0.56, "hole_mass_mₑ": 0.34, "hole_masses_by_direction_mₑ": {"along a": 0.13, "along c": 1.2, "along b": 1.9}, "hole_density_of_states_mass_mₑ": 0.62, "effective_density_of_valence_states_at_300_K_per_cm3": 1.2e+19, "valence_top_at": "Γ", "distance_to_the_next_valence_band_eV": 0.15}, "structure": {"cell": {"a": 5.222, "b": 9.624, "c": 8.385}, "sites": [["Ba", "2a", 0, 0.0761, 0], ["Sr", "2a", 0, 0.3323, 0.3713], ["Sr", "2b", 0.5, 0.1735, 0.6664], ["Sr", "2b", 0.5, 0.4254, 0.0425], ["Ge", "2a", 0, 0.3538, 0.7572], ["Ge", "2b", 0.5, 0.1524, 0.2775]], "relaxed_in": "r²SCAN", "starting_structure": "a calculated one from the Alexandria database"}, "ground_state": {"method": "r²SCAN", "program": "dft", "energy_above_hull_meV_per_atom": 4, "magnetic_order": "none"}, "notes_on_the_results": {"notes": ["The remaining notes are on the crystal's structure and ground state.", "In r²SCAN, a gap as narrow as this crystal's is often half the real one, or less."]}, "run_times": {"this_property": ["r²SCAN single point with band energies, 6 runs (12 atoms, 60 k-points): from 31 s (bands at 36 k-points) to 1.8 min (bands at 320 k-points) on 16 vCPUs, summing to 6.2 min.", "BoltzTraP2, band interpolation and Boltzmann transport (12 atoms, 6 bands, 527 irreducible k-points): 10 s on 4 vCPUs (Intel Xeon).", "Together these used 1.7 vCPU-hours."]}}